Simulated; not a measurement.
{"step": "Ir(acac)3* + O* → Ir(acac)2* + CH3C(O)2CHC(CH3)O*", "abbreviations": {"acac": "acetylacetonate, C5H7O2"}, "face": "Ir(111)", "about": "Part of a network of reactions for the thermal atomic layer deposition of Ir on itself. The slab was cut from the crystal at rev-vdW-DF2's lattice (a = 3.859 Å), and is 11.1 Å thick, with its lowest 67% of atoms held. In rev-vdW-DF2's tests of this slab with Cl, CO and an adatom, a finer k-mesh than the energies' moved an energy of adsorption by up to 0.02 eV (1.0%), a wider cell (where the site was the same) by 0.05 eV (2.3%), and more held layers by 0.06 eV (2.9%), where the percentages are of those energies' mean size.", "method": "Plane-wave PAW DFT in our DFT code. rev-vdW-DF2 made the structures and vibrations, from starts that learned potentials proposed, and r²SCAN+rVV10, optB88-vdW and RPBE are single points on those structures. optB88-vdW is close kin to rev-vdW-DF2, so their agreement shows little, and RPBE has no dispersion, so it binds large fragments too weakly. A star marks what is adsorbed. Each fragment is alone in its cell on a clean face, where a film that grows is crowded and rough. Energies are electronic, with no zero-point energy unless they say so. The slab is Ir150, with its lowest 100 atoms held, in a cell of 1.61 nm² by 32.5 Å, with a dipole correction. Its k-mesh is 2×2 shifted for structures and 3×3 shifted for energies, which are extrapolated from a Gaussian smearing of 0.2 eV. Each energy had a search for lower electronic states. rev-vdW-DF2's also tested for a magnet, and the other methods have spin only where it found one. Wavenumbers are with the slab held still, so by the reduced mass the stretch of a bond to one of its atoms is too low, by up to about half where that atom is much the lighter. Reactants and products are each at their lowest found, and apart, from runs that aren't among those timed here. For a metal complex that any cycle doses, a whole silane, H2, O2, O3 and N2O, that is only among the forms in which it lands from the gas. Atoms count as bonded within 1.22 times the sum of their covalent radii plus 0.1 Å, and hollows of different stacking aren't told apart.", "search": "The learned potential PET-MAD began 64 scans, and refined the lowest. Another learned potential climbed from 32 copies of the lowest tops. A second search began from a low pose of Ir(acac)3* that DFT had relaxed. DFT tried 2 of the lowest paths, and a lower one may exist. Moves between sites and conformers are taken to be faster than the step. One calculator jumped between all these structures, which is the likely cause of any warning on its trajectory's energy.", "known_errors": ["Against 15 barriers of small molecules on Ru, Rh, Ir and NiAl, derived from measurements (three are those of functionals that match molecular beams, one of them RPBE), the mean absolute error was 0.41 eV (46% of the mean size) in rev-vdW-DF2, 0.50 (55%) in r²SCAN+rVV10, 0.35 (39%) in optB88-vdW and 0.16 (18%) in RPBE. On average rev-vdW-DF2 put the 7 from the gas 0.56 eV (77%) too low, the 5 splittings on the surface 0.29 eV (31%) too low and the 3 recombinations 0.28 eV (22%) too high. In rev-vdW-DF2, 29 differences between them of over 0.2 eV (0.87 on average) were 58% off, and 86% had the right sign. So rev-vdW-DF2 missed our pass mark (0.2 eV and 25%, with differences under 50% off and 85% right in sign). RPBE met it. Trends between faces are barely tested. No measured case had a halogen, a precursor or a large ligand, or was on Mo or a silicide.", "In all 26 whole reactions that were checked against tabulated enthalpies (of metal halides, carbonyls and RuO₄), all four methods put the way from the gaseous precursor to the film too far uphill, by a mean 1.6 to 1.9 eV a molecule (47% to 57% of the mean size). Their spread doesn't show this error, and how it's shared among the steps is unknown.", "A random 162 steps were searched again on PET-MAD alone, about three times as hard and from another seed. In rev-vdW-DF2 its top was over 0.1 eV lower (about 14% of a typical barrier) in 24, and that much higher in 11. Only 10 of the lower ones were converged saddles that lead to the products, and those were at most 0.5 eV lower.", "As a test of the program alone, VASP made r²SCAN+rVV10 single points on the same structures for 1099 steps of smaller fragments without spin. Its barriers differed from our DFT code's by a mean 0.004 eV (0.6% of their mean size), and by at most 0.03."], "outcome": "On the lowest proposed path DFT couldn't converge this step's saddle, so the barrier is only an estimate, which may be too high or too low. The top is no stationary point: DFT relaxed it with its reacting coordinates held where PET-MAD's path was highest, and with springs on any other bond within the adsorbate that was about to part. Its distances from the slab were held too, as a first relaxation slid away from that point or was otherwise unsound. ", "reaction_energy_eV": {"rev-vdW-DF2": -0.84, "r²SCAN+rVV10": -0.99, "optB88-vdW": -0.85, "RPBE": -0.41, "range": "0.58 eV, 75% of their mean size (0.15 eV without RPBE)", "signs": "agree"}, "in_rev-vdW-DF2": {"apart": {"Ir(acac)3*": "C to 1 Ir (×4); O to 1 Ir (×2)", "O*": "O to 3 Ir", "Ir(acac)2*": "Ir to 1 Ir; C to 1 Ir (×2)", "CH3C(O)2CHC(CH3)O*": "O to 1 Ir (×3); C to 1 Ir"}, "at_the_top": {"bonds_to_the_slab_Å": {"C20–Ir(s)": [2.11], "O21–Ir(s)": [2.03], "C22–Ir(s)": [2.12], "O44–Ir(s)": [1.99, 2.03, 2.09]}, "own_bonds_Å": {"C2–C6": 1.51, "Ir1–O7": 2.04, "C6–O7": 1.29, "C6–C8": 1.4, "C8–C10": 1.4, "C10–C11": 1.5, "Ir1–O15": 2.01, "C10–O15": 1.29, "C16–C20": 1.52, "Ir1–O21": 2.28, "C20–O21": 1.43, "C20–C22": 1.51, "C22–C24": 1.44, "C24–C25": 1.52, "Ir1–O29": 2.15, "C24–O29": 1.26, "C30–C34": 1.49, "Ir1–O35": 2.02, "C34–O35": 1.29, "C34–C36": 1.4, "C36–C38": 1.39, "C38–C39": 1.5, "Ir1–O43": 1.97, "C38–O43": 1.29}, "bader_charge_e": -0.89, "bader_charges_e": {"Ir1": 1.5, "C2": 0.01, "C6": 0.73, "O7": -1.05, "C8": -0.05, "C10": 0.71, "C11": 0.01, "O15": -1.04, "C16": 0.03, "C20": 0.39, "O21": -0.95, "C22": -0.11, "C24": 0.83, "C25": 0.0, "O29": -1.1, "C30": -0.0, "C34": 0.74, "O35": -1.06, "C36": -0.03, "C38": 0.7, "C39": 0.03, "O43": -1.02, "O44": -0.8}, "work_function_eV": {"clean": 5.75, "with_it": 4.27}, "d_band_centre_of_the_bonded_atoms_when_clean_eV": -2.13, "largest_move_of_a_slab_atom_Å": 0.19, "wavenumbers_cm-1": "5i 31 36 40 48 61 69 70 86 102 110 130 141 151 161 164 177 190 193 197 207 219 222 234 252 256 260 269 270 283 294 299 311 315 334 363 375 390 427 429 442 459 475 482 516 522 529 537 604 619 631 639 643 645 686 687 698 771 772 784 878 923 926 930 933 937 953 976 983 991 997 1002 1005 1005 1011 1015 1020 1032 1070 1142 1175 1192 1193 1267 1270 1310 1324 1333 1339 1346 1350 1353 1378 1381 1383 1387 1390 1399 1409 1411 1413 1420 1428 1432 1433 1444 1507 1512 1522 1536 1539 2816 2903 2913 2917 2919 2958 2958 2961 2968 2981 2992 3001 3013 3013 3028 3035 3053 3059 3061 3102 3115"}}, "notes": ["Ir(acac)3* is taken as it lands from the gas, with no full bond from its Ir to the slab. A form with one may be much lower, and may be the one in which it lands on another face.", "Whatever has over nine atoms other than H is in a wider cell than the rest. Each energy is taken against its own cell's clean slab."], "run_times": ["a search for a fragment's poses with the learned potential PET-MAD (193 atoms): 1,381 s on 16 vCPUs (AMD EPYC).", "a search for a step's saddles with the learned potential PET-MAD, 2 runs (194 atoms): 8,400 to 9,498 s each on 16 vCPUs (AMD EPYC).", "rev-vdW-DF2 search for a saddle and its ends in our DFT code, with the learned potential PET-MAD choosing the steps, 2 runs (194 atoms): 15,926 to 32,684 s each on 16 vCPUs (AMD EPYC).", "rev-vdW-DF2 relaxation of a slab in our DFT code (150 atoms): 177 s on 16 vCPUs (AMD EPYC).", "a run of our DFT code that needed more memory, 2 runs (150 to 194 atoms): 257 to 403 s each on 16 vCPUs (AMD EPYC).", "rev-vdW-DF2 single point on a slab in our DFT code, with a search for lower electronic states, 2 runs (150 to 194 atoms): 979 to 1,994 s each on 32 vCPUs (AMD EPYC).", "r²SCAN+rVV10 single point on a slab in our DFT code, with a search for lower electronic states, 2 runs (150 to 194 atoms): 796 to 1,419 s each on 16 vCPUs (AMD EPYC).", "optB88-vdW single point on a slab in our DFT code, with a search for lower electronic states, 2 runs (150 to 194 atoms): 234 to 453 s each on 16 vCPUs (AMD EPYC).", "RPBE single point on a slab in our DFT code, with a search for lower electronic states, 2 runs (150 to 194 atoms): 158 to 353 s each on 16 vCPUs (AMD EPYC).", "rev-vdW-DF2 single point on a slab in our DFT code, with a search for lower electronic states (150 atoms): 92 s on 16 vCPUs (AMD EPYC).", "searches for saddles and their ends with a learned potential, and not DFT (194 atoms): 34 s on one shared H100.", "rev-vdW-DF2 relaxation of a held top in our DFT code, with the learned potential PET-MAD choosing the steps, 2 runs (194 atoms): 353 to 1,315 s each on 16 vCPUs (AMD EPYC).", "rev-vdW-DF2 force constants of an adsorbate by finite differences in our DFT code, 8 runs (194 atoms): 2,662 to 3,600 s each on 16 vCPUs (AMD EPYC)."]}